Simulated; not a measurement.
{"formula": "Zr3NbRh2", "space_group": "P4/mmm", "property": "orbital make-up of the electronic states", "method": {"name": "r²SCAN, with Löwdin's projections of the states", "program": "our DFT code", "known_error": "In our tests on 61 crystals, our DFT code and VASP agreed within 0.05 eV on a centre and 1 point on a share nine times in ten, but another choice of orbitals often changes a share by 10 to 60% of itself, and typically moves a centre by 0.1 eV, or by 0.3 for an early metal's d and 0.7 for a metal's p."}, "notes": ["Our DFT code projects the states on free atoms' orbitals, made orthogonal by Löwdin's method, and our own script averages over energy, so counts and shares are approximate.", "A shell's centre is the mean energy of the middle 80% of its filled states, over all its element's atoms, and its marks are the means around their 10% and 90% points. Its count includes its share of the bonds, so a formally empty shell has one too.", "Energies are from the Fermi level, and states are counted down to −12 eV, or −17 for Zr 4d and Nb 4d. A shell may have gaps between its marks, so its centre is a mean and needn't be a level. Weight in a distant band can pull a mark far out, and the centre too.", "Densities of states are of both spins, and are converged to about 5%, except beside narrow peaks and in dips. Those at the Fermi level are averaged over about 0.1 eV, so beside a steep edge they take in its tail.", "The rest of the states lies in shells that aren't named, such as most elements' outer s, or in no orbital, as between the atoms. Most metals' empty p shells aren't projected on, so their neighbours' counts and shares take in part of that weight."], "structure": {"cell": {"a": 3.324, "c": 10.043}, "sites": [["Zr", "1a", 0, 0, 0], ["Zr", "2g", 0, 0, 0.3235], ["Nb", "1d", 0.5, 0.5, 0.5], ["Rh", "2h", 0.5, 0.5, 0.1541]], "relaxed_in": "r²SCAN", "starting_structure": "a calculated one from the Alexandria database"}, "values": {"filled_shells": {"Zr 4d": {"electrons_per_atom": 2.9, "centre_eV": -2.35, "lower_mark_eV": -4.3, "upper_mark_eV": -0.4}, "Nb 4d": {"electrons_per_atom": 4.3, "centre_eV": -1.49, "lower_mark_eV": -3.1, "upper_mark_eV": -0.4}, "Rh 4d": {"electrons_per_atom": 8.3, "centre_eV": -3.13, "lower_mark_eV": -4.3, "upper_mark_eV": -1.6}}, "states_at_the_fermi_level_per_eV_per_atom": 0.68, "mean_states_per_eV_per_atom_in_ranges_from_the_fermi_level": {"−1.5 to 0 eV": 0.87, "−0.3 to 0 eV": 0.63, "0 to 0.3 eV": 0.8, "0 to 1.5 eV": 1.05}, "shares_at_the_fermi_level_percent": {"Zr 4d": 39, "Nb 4d": 29, "Rh 4d": 17, "the rest": 14}, "states_at_the_fermi_level_per_eV_per_atom_of_its_element": {"Zr 4d": 0.54, "Nb 4d": 1.2, "Rh 4d": 0.35}}, "ground_state": {"method": "r²SCAN", "program": "our DFT code", "energy_above_hull_meV_per_atom": 42, "magnetic_order": "none"}, "notes_on_the_results": {"notes": ["Within 1.5 eV of the Fermi level the density of states, per eV and atom and averaged over about 0.1 eV, is highest (1.34) at +1.25 eV. Within 1.5 eV of the Fermi level it is lowest (0.60) at −0.10 eV."]}, "run_times": {"this_property": ["Our DFT code, r²SCAN single point with density of states (6 atoms, 484 k-points, 2,800-point k-mesh for the density of states): 37 s on 4 vCPUs (AMD EPYC)."]}}